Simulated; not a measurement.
{"formula": "MgSn3Cl8", "space_group": "C222", "property": "spin–orbit splittings at the band edges", "method": {"name": "r²SCAN with spin–orbit coupling", "program": "dft", "known_error": "In our tests on 11 semiconductors with no atom heavier than tellurium, r²SCAN's split-off energies were typically 5% under the measured ones (in Carrier and Wei, arXiv:cond-mat/0403409), while its gaps are usually too narrow, and its spin splittings have had only one test against measurement (Sakano et al., arXiv:1205.3005)."}, "notes": ["The bands, and so the gap, were made self-consistent with spin–orbit coupling, with no atom moved.", "Coordinates of k are in the reciprocal axes of the conventional cell.", "The remaining notes are on the crystal's structure and ground state.", "The gap of a halide in r²SCAN+rVV10 is typically 25 to 35% too narrow, by our tests.", "With spin–orbit coupling a gap in r²SCAN+rVV10 is usually too narrow, so it needn't be nearer the real one than the gap without."], "structure": {"cell": {"a": 7.773, "b": 11.45, "c": 8.039}, "sites": [["Mg", "2a", 0, 0, 0], ["Sn", "2d", 0, 0, 0.5], ["Sn", "4k", 0.25, 0.25, 0.2434], ["Cl", "4g", 0, 0.2195, 0], ["Cl", "4h", 0, 0.2483, 0.5], ["Cl", "8l", 0.2302, 0.0026, 0.222]], "relaxed_in": "r²SCAN+rVV10", "starting_structure": "a calculated one from the Alexandria database"}, "values": {"r²SCAN_gap_without_the_coupling_eV": 2.0, "r²SCAN_gap_with_the_coupling_eV": 1.87, "valence_top_at": "Γ", "conduction_bottom_at": "near k = (0, 0.83, 0)", "valence_spin_splitting_meV": 0, "valence_spin_splitting_coefficient_α_eV_Å": "under 0.05", "conduction_spin_splitting_meV": 34, "conduction_spin_splitting_coefficient_α_eV_Å": 0.22}, "ground_state": {"method": "r²SCAN+rVV10", "program": "dft", "energy_above_hull_meV_per_atom": 89, "magnetic_order": "none"}, "notes_on_the_results": {"notes": ["Without the coupling, neither edge is a threefold level that lies clear of the other bands, so no split-off energy is given.", "Spins at the valence edge: the band's two branches lie within 1 meV of each other. Near Γ they have no splitting that is linear in k, or one with a coefficient under 0.05 eV Å. The fit gives about 0.019, which is too small to be resolved here.", "Spins at the conduction edge: the band's two branches lie 34 meV apart. The edge lies 0.091 Å⁻¹ from the zone-boundary point k = (0, 1, 0), where time reversal makes them meet, and 4.9 meV lower than the band there. Near that point they part by 2αk, with a linear coefficient α of 0.22 eV Å across [0 0 1] and 0.07 along it. The spins point towards the point or away from it, in a radial pattern. Their component along any one axis makes up at most 64% of their squared length, with each direction of k weighted by its splitting squared. But the spin–orbit field that splits the branches keeps less to one axis than the spins do, since they follow it more fully along some axes than along others. The field's share, which is the largest α² over the sum of α² along α's three principal axes, is 54%, and counts as the overall share. Rashba's pattern makes up 0% of the spins' squared length, with the same weights."]}, "run_times": {"this_property": ["r²SCAN single point, 2 runs (12 atoms): 20 s (36 k-points) and 38 s (128 k-points) on 4 vCPUs (Intel Xeon).", "r²SCAN single point with band energies (12 atoms, 36 k-points, bands at 52 k-points): 14 s on 16 vCPUs (Intel Xeon).", "r²SCAN single point with band energies (12 atoms, 36 k-points, bands at 16 k-points): 46 s on 4 vCPUs (Intel Xeon).", "r²SCAN+SOC single point with band energies (12 atoms, 36 k-points, with a search for the band edges over many further k-points): 24 s on 16 vCPUs (AMD EPYC).", "Together these used 17 vCPU-minutes."]}}